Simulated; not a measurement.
{"formula": "CuFeS2", "space_group": "I-42d", "property": "the optical frequencies, with the atoms that move in each", "method": {"name": "lattice dynamics at Γ, starting from the crystal as relaxed in PBEsol", "program": "our DFT code", "run_in": "PBEsol", "as_run": ["Our DFT code calculated the vibrations at Γ by perturbation theory in PBEsol, for the relaxed crystal, in its magnetic order."], "in_general": "The harmonic frequencies at the zone centre of the primitive cell are calculated in the ground state's own method and magnetic order, for a metal or an insulator. They leave out the longitudinal shift, anharmonicity and the rest of the zone, so they can't show that a crystal is stable. Against 15 or more crystals' measurements, r²SCAN's and HSE06's highest frequency was typically 2 or 3% off, more if soft. Our DFT code gives the force constants, or VASP the forces on displaced atoms, from which our own scripts take them. The scripts impose the crystal's symmetry and the acoustic sum rule, and find the modes.", "caveats": ["The ground state's runs didn't search the filling of the open d or f shell, so a state of lower energy, perhaps with a gap, may have been missed."]}, "notes": ["Our DFT code calculated the vibrations at Γ by perturbation theory in PBEsol, for the relaxed crystal, in its magnetic order."], "values": {"lowest_optical_vibration_at_Γ_in_cm⁻¹": 75, "highest_vibration_at_Γ_without_the_longitudinal_shift_in_cm⁻¹": 389}, "structure": {"cell": {"a": 5.15, "c": 10.171}, "sites": [["Cu", "4a", 0, 0, 0], ["Fe", "4b", 0, 0, 0.5], ["S", "8d", 0.2606, 0.25, 0.125]], "relaxed_in": "PBEsol", "starting_structure": "a measured one from the Crystallography Open Database"}, "notes_on_the_results": {"notes": ["Optical vibrations at Γ in cm⁻¹, each with the element that has the largest share of its kinetic energy: 75 (50% Cu), 76 (×2, 69% Cu), 80 (41% Cu), 93 (×2, 52% Fe), 193 (×2, 51% Cu), 197 (48% Cu), 279 (73% S), 284 (×2, 74% S), 294 (100% S), 295 (100% S), 328 (×2, 62% S), 334 (100% S), 344 (68% S), 376 (×2, 66% S), 389 (69% S).", "Each element's frequency in cm⁻¹, if one of its atoms moved in every primitive cell, all in step, with the other atoms held, as a root mean square over sites and directions: Cu 152, Fe 230 and S 287. The root mean square of all the frequencies at Γ, with the three acoustic ones as zero, is 245 cm⁻¹."]}, "run_times": {"this_calculation": ["Our DFT code, PBEsol DFPT Γ-point phonons with their ground state (8 atoms, 800 k-points, spin-polarised): 30 min on 16 vCPUs (Intel Xeon)."]}}